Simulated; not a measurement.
{"formula": "SrCa5O6", "space_group": "C2/m", "property": "point defect", "of": {"defect": "Ho on Ca's site", "site": ["Ca", "2d", 0, 0.5, 0.5]}, "method": {"name": "HSE06 supercell at one k-point, with the atoms held where r²SCAN left them after a search in PBEsol, and corrected for its size, with the 4f electrons of Ho held in the core, as many as Ho³⁺ has", "program": "VASP 6.6.1, with our DFT code for the band gap and the permittivities, and pydefect 0.10.1 for the correction", "known_error": "This sort of defect wasn't checked systematically, but donors' levels deeper than 0.1 eV were 0.3 eV from measured ones on average, and anion vacancies' 0.5 eV; any level at which the 4f shell of Ho gains or loses an electron is missing, and so is any charge that needs one."}, "notes": ["Charges from +1 to −1 were calculated, in a supercell of 60 atoms whose images lie 9.7 Å apart. There, at one mean-value k-point, away from Γ, VASP relaxed twelve defect structures with PBEsol, and then, with r²SCAN, the best at each charge that the defect held. A relaxation stops, often at its first step in the second functional, once it is predicted to gain under 4 meV more in the first or 8 meV in the second, and that gain is counted. One that runs out of steps may have up to 50 meV left. The size correction (after Kumagai and Oba) uses a static permittivity of 15.3 to 15.6 by axis. Of three sites it is on the one that is lowest at a charge of +1, by 0.00 and 0.04 eV in PBEsol. Its other charges were started only there, and on another site its levels may differ.", "Only the nearest neighbours are listed, so longer bonds may be left out.", "The remaining notes are on the crystal's structure and ground state.", "The gap in r²SCAN is typically 20 to 30% too narrow, by our tests."], "caution": "Some of these results are doubtful; see the notes after them.", "structure": {"cell": {"a": 5.954, "b": 10.314, "c": 5.949, "beta": 109.48}, "sites": [["Sr", "2a", 0, 0, 0], ["Ca", "2d", 0, 0.5, 0.5], ["Ca", "4g", 0, 0.3334, 0], ["Ca", "4h", 0, 0.1683, 0.5], ["O", "4i", 0.2582, 0, 0.7435], ["O", "8j", 0.2433, 0.3281, 0.7462]], "relaxed_in": "r²SCAN", "starting_structure": "a calculated one from the Alexandria database"}, "values": {"host_band_gap_eV": 5.19, "stable_charges": [1, 0], "transition_levels": [{"charges": "+1/0", "above_valence_band_eV": 5.16, "below_conduction_band_eV": 0.03, "kind": "shallow donor"}]}, "ground_state": {"method": "r²SCAN", "program": "our DFT code", "energy_above_hull_meV_per_atom": 19, "magnetic_order": "none"}, "notes_on_the_results": {"notes": ["VASP then ran HSE06 on two of the defect's structures and on the perfect cell, with the atoms held. Those are the states that were stable in r²SCAN or might become so, and the hybrid hasn't tested any other charge. The valence-band top is the perfect cell's highest level, moved by r²SCAN's step from its k-point to the true top, and the gap of 5.2 eV is HSE06's by our DFT code.", "As the Fermi level rises through the gap, the defect's charge goes from +1 to 0. (+1/0) is shallow: no deeper state of its electron was found, and a hydrogen-like model with a calculated band mass of 0.56 free-electron masses binds it by roughly 0.032 eV. No negative state was found to be stable in the gap.", "Counting from the valence-band top, the study from r²SCAN's energies, in the same gap, has (+1/0) shallow, about 0.032 eV from the conduction-band bottom by a hydrogen-like model.", "At a charge of +1, it has 6 O at 2.29 to 2.32 Å, where Ca had 6 O at 2.36 to 2.44 Å.", "In HSE06 some of the charge is in a band at a charge of 0, so that state is left out.", "The 4f electrons of Ho are held in the core, so any band edge, level or trapping that they would bring is left out. At a charge of −1 the extra electrons spread widely from each of the search's usual starting structures that settled in PBEsol, whose conduction band lies too low. So four distorted starting structures were relaxed again at a k-point where that band lies 0.58 eV higher. None gave a settled structure with those electrons localised in the gap. A DX centre isn't ruled out.", "These further numbers aren't settled. A state at a charge of 0 isn't counted, since some of the charge is in a band. If it is counted, then by HSE06's own states, at +1 and 0, (+1/0) lies 0.07 eV below the conduction-band bottom. The energy of so spread an electron depends on the cell. At its one k-point, the perfect crystal's lowest empty level lies 0.30 eV above the conduction-band bottom, and the electron gains up to 0.15 eV by exchange with itself.", "A shallow level's depth isn't the hybrid's own, since the model takes its mass and permittivity from the study in r²SCAN. HSE06 often makes so wide a gap too narrow, by a few tenths of an eV or, in the widest, by over 2 eV, so levels may lie further from one edge or both than is given, and one just inside the true gap may be missed."]}, "run_times": {"this_property": ["Our DFT code, r²SCAN single point (12 atoms, 60 k-points): 9 s on 4 vCPUs (AMD EPYC).", "Our DFT code, HSE06 single point with band energies (12 atoms, 36 k-points, bands at 1 k-point): 34 s on 16 vCPUs (AMD EPYC).", "Our DFT code, r²SCAN single point with band energies (12 atoms, 5×5×5 k-mesh, bands at 4 k-points): 13 s on 4 vCPUs (AMD EPYC).", "Our DFT code, r²SCAN DFPT Γ-point phonons, permittivity and Born charges with their ground state (12 atoms, 60 k-points, further k-points of its own for the field's response): 26 s on 16 vCPUs (AMD EPYC).", "pydefect, finite-size charge corrections, 12 runs: 2 to 3 s each on 4 vCPUs (AMD EPYC), summing to 35 s.", "Its runs, timed or not, include those on the perfect crystal, and the semilocal search for the defect's structures."]}}